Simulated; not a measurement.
{"formula": "Ba3AlS5", "space_group": "I4/mcm", "property": "magnetic ground state among collinear orders", "method": {"name": "r²SCAN+rVV10", "program": "dft", "known_error": "On metals with no moment on V to Ni or in an f shell in our tests, it told rightly whether a magnet has a net moment or is an antiferromagnet in 4 of 7, gave moments to 7 of 18 that have no magnetic order, and made weak magnets' moments several times too large. Its competing phases and elements may have used any of our builds. Put on one zero, their energies agreed within 0.13 meV per atom in nine of ten, but about one magnetic run in fifty ended in another state."}, "notes": ["The moments are spins alone, and a site's is that within a sphere whose radius is about 0.4 of its atom's shortest bond.", "A label such as S1 counts that element's sites, in the structure's order.", "r²SCAN+rVV10 can give a metal moments that are too large, or that the real one lacks, and can choose the wrong order."], "caution": "Some of these results are doubtful; see the notes after them.", "structure": {"cell": {"a": 8.384, "c": 13.736}, "sites": [["Ba", "4a", 0, 0, 0.25], ["Ba", "8h", 0.1606, 0.6606, 0], ["Al", "4b", 0, 0.5, 0.25], ["S", "4c", 0, 0, 0], ["S", "16l", 0.1481, 0.6481, 0.35]], "relaxed_in": "r²SCAN+rVV10", "starting_structure": "a calculated one from the Alexandria database"}, "values": {"magnetic_order": "ferromagnetic", "kind_of_order_is_decided_in_this_method": true, "net_moment_μB_per_formula_unit": 0.98, "magnetisation_T": 0.047, "site_moments_μB": {"S1": 0.39, "S2": 0.08}, "spin_polarisation_at_fermi_level_percent": -84, "list_of_orders": [{"order": "parallel spins", "energy_meV_per_magnetic_atom": 0}, {"order": "spins opposed in none of the S1–S1 pairs at 5.93 Å and all at 6.87 Å", "energy_meV_per_magnetic_atom": 14.1}, {"order": "spins opposed in 1/4 of the S1–S1 pairs at 5.93 Å and none at 6.87 Å", "energy_meV_per_magnetic_atom": 15.4}, {"order": "spins opposed in half of the S1–S1 pairs at 5.93 Å and all at 6.87 Å (0.3 μB on S)", "energy_meV_per_magnetic_atom": 19.8}]}, "ground_state": {"method": "r²SCAN+rVV10", "program": "dft", "energy_above_hull_meV_per_atom": 88}, "notes_on_the_results": {"notes": ["By their coarse meshes of k-points, the list's energies can be several meV off.", "The polarisation is averaged over about 0.1 eV, and is negative since it favours the minority spin.", "This is the lowest state found from nine collinear starts. The list's distances and energies, per magnetic atom, are from rougher runs with fewer k-points, on the structure relaxed from parallel spins. With the full k-points, and relaxed only where that promised a gain, the best other state lies 11.2 meV per magnetic atom higher. The list leaves out further states, from +20 up. The atoms that count as magnetic here are 1/5 of the S.", "It isn't a half-metal: the majority spin has a gap of 3.37 eV, but the Fermi level lies 0.07 eV below it."]}}